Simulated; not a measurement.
{"formula": "ScTiN", "space_group": "Pnma", "property": "magnetic moments under pressure", "method": {"name": "r²SCAN, from cells of slightly less and more volume with the shape and atoms relaxed, at 0 K", "program": "dft", "known_error": "In our tests of r²SCAN on three strongly magnetic metals, the net moment's fall with pressure was within 12% of the measured one in two of them, but three times too small in YFe₂, and in 29 crystals whose d ln m/d ln V was 1 or more, another meta-GGA found no magnetic order in half, and typically differed by a factor of two in the rest."}, "caution": "The crystal's structure or ground state is in some doubt; see the notes after the results.", "structure": {"cell": {"a": 5.348, "b": 3.146, "c": 10.165}, "sites": [["Sc", "4c", 0.0832, 0.25, 0.1233], ["Ti", "4c", 0.4189, 0.25, 0.8938], ["N", "4c", 0.2434, 0.25, 0.4974]], "relaxed_in": "r²SCAN", "starting_structure": "a calculated one from the Alexandria database"}, "values": {"log_moment_slope_with_log_volume": 0.03, "hydrostatic_bulk_modulus_GPa": 128}, "ground_state": {"method": "r²SCAN", "program": "dft", "energy_above_hull_meV_per_atom": 106, "magnetic_order": "antiferromagnetic"}, "notes_on_the_results": {"notes": ["With 2% less and more volume (steps of 0.02 in ln V), and the shape and atoms relaxed, in the same magnetic order, the pressure changes by +2.69 and −2.45 GPa, which is a bulk modulus of 128 GPa. Each 1% of volume changes a by 0.31%, b by 0.28% and c by 0.41%.", "The integral of the spin density's size, which is 0.26 μB per atom, changes by −0.02% when squeezed and by +0.10% when stretched, so d ln m/d ln V is 0.03.", "The remaining notes are on the crystal's structure and ground state.", "Only some starts reach its moments, and DFT often gives such a metal moments that the real one lacks, so this one's may not be real."]}, "run_times": {"this_property": ["r²SCAN relaxation in a fixed cell, 6 runs (12 atoms, 504 k-points, spin-polarised): from 64 s (2 steps) to 86 s (3 steps) on 16 vCPUs (AMD EPYC), summing to 7.5 min."]}}